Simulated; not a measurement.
{"material": "amorphous Ta₀.₉Zr₀.₁O₂.₄₅ on GaN", "family": "amorphous insulators on GaN and silicon carbide", "design": {"channel": "GaN", "host": "Ta", "guest": "Zr", "share": 0.1, "nitrogen": 0}, "what": "one periodic stack of amorphous Ta₀.₉Zr₀.₁O₂.₄₅ and GaN(0001), with two interfaces", "formula": "Ga120Ta26Zr3H18N120O80", "method": "Quenched from the melt with the learned potential PET-MAD, and partly relaxed in r²SCAN with the channel's inner planes held. The barriers use this stack's line-up, HSE06 edges for the channel, and dielectric-dependent PBE0 edges for the vibrating glass. The channel is two mirrored halves, whose backs are capped with hydrogen and face each other across a gap.", "check_against_measurements": {"summary": "Barriers for holes were compared with 18 photoemission values from three groups, mostly of simple oxides on GaN. A change of insulator within one group's values was 0.63 eV off, against 1.03 eV for predicting no change, but among the metal oxides alone it was hardly better than predicting no change. Barriers for electrons failed the same check (1.6 eV off, no better than no change), and oxynitrides, the interface's own dipole and the other properties are unchecked.", "properties": {"barrier for holes": {"bar": "missed, with an error in a change of 0.63 eV, where 0.5 was allowed and predicting no change gives 1.03", "least_change_taken_as_resolved": "0.65 eV"}}, "failed": {"barrier for electrons": "an error in a change of 1.63 eV, against a bar of 0.50 and 1.60 for predicting no change"}}, "known_limit": "Against 12 measured cases on GaN and SiC, ten of this method's conduction edges were within about 0.8 eV, as often high as low. MgO's was about 3 eV too low, and that of an oxide of Al and Ti 1.5 eV too high. So a change in the barrier for electrons between insulators was no better than predicting none.", "caveats": ["By our own rule, a cell is partly crystallised if its cations' strongest Bragg peak is over half a perfect crystal's. Glassy ones have 0.15 to 0.4 of it, and some lie between.", "The hybrid's gaps of these glasses can miss those of real films by about 2 eV either way. Silica's is 9.9 eV against a measured 8.9 (Afanas'ev and Stesmans, 2000), and MgO's barriers on GaN are 2.3 eV for holes and 0.1 for electrons, against a measured 1.2 and 2.8 (Supardan and colleagues, 2019)."], "against_photoemission": "This very pair wasn't compared. In the check's Ta₂O₅ on GaN, the insulator's conduction edge over the channel's valence edge is 0.78 eV above one group's measured value, and the barrier for holes is 0.44 eV above one group's measured value. This design may miss by another amount.", "quench_ps": 13.8, "partly_crystallised": false, "strongest_bragg_peak_of_the_cations": 0.309, "barriers_ev": {"electrons": 1.098, "holes": 1.371}, "r2scan_gap_at_one_k_point_ev": 2.43, "largest_force_left_ev_angstrom": 0.157, "structure_from_learned_potential": {"lattice_angstrom": [[9.567, 5.524, 0.0], [-9.567, 5.524, 0.0], [0.0, 0.0, 45.906]], "sites_fractional": [["Ga", 0.0074, 0.5041, 0.6103], ["Ga", 0.1629, 0.8296, 0.6127], ["Ga", 0.998, 0.003, 0.6069], ["Ga", 0.1711, 0.3344, 0.6082], ["Ga", 0.3357, 0.6729, 0.6135], ["Ga", 0.3309, 0.163, 0.6111], ["Ga", 0.4998, 0.5038, 0.6108], ["Ga", 0.6686, 0.8375, 0.6101], ["Ga", 0.5038, 0.0085, 0.6124], ["Ga", 0.6669, 0.339, 0.6135], ["Ga", 0.8345, 0.671, 0.6114], ["Ga", 0.8376, 0.1728, 0.613], ["N", 0.1706, 0.6697, 0.5967], ["N", 0.3314, 0.9972, 0.598], ["N", 0.1697, 0.1674, 0.5958], ["N", 0.335, 0.5065, 0.5975], ["N", 0.5016, 0.8397, 0.5986], ["N", 0.4971, 0.3325, 0.5982], ["N", 0.6677, 0.6694, 0.5965], ["N", 0.8324, 0.0072, 0.5962], ["N", 0.6724, 0.1752, 0.5986], ["N", 0.8373, 0.5037, 0.5987], ["N", 0.0002, 0.8348, 0.5969], ["N", 0.0025, 0.3347, 0.5967], ["Ga", 0.1677, 0.6673, 0.5548], ["Ga", 0.3328, 0.9989, 0.5553], ["Ga", 0.1679, 0.167, 0.5537], ["Ga", 0.3341, 0.502, 0.5548], ["Ga", 0.4996, 0.8341, 0.5554], ["Ga", 0.4998, 0.333, 0.5552], ["Ga", 0.6671, 0.6671, 0.5545], ["Ga", 0.8325, 0.0015, 0.5541], ["Ga", 0.668, 0.1681, 0.5556], ["Ga", 0.8337, 0.5002, 0.5554], ["Ga", 0.0003, 0.8324, 0.5545], ["Ga", 0.9994, 0.3329, 0.5545], ["N", 0.0, 0.5, 0.5407], ["N", 0.1667, 0.8333, 0.5407], ["N", 0.0, 0.0, 0.5407], ["N", 0.1667, 0.3333, 0.5407], ["N", 0.3333, 0.6667, 0.5407], ["N", 0.3333, 0.1667, 0.5407], ["N", 0.5, 0.5, 0.5407], ["N", 0.6667, 0.8333, 0.5407], ["N", 0.5, 0.0, 0.5407], ["N", 0.6667, 0.3333, 0.5407], ["N", 0.8333, 0.6667, 0.5407], ["N", 0.8333, 0.1667, 0.5407], ["Ga", 0.0, 0.5, 0.498], ["Ga", 0.1667, 0.8333, 0.498], ["Ga", 0.0, 0.0, 0.498], ["Ga", 0.1667, 0.3333, 0.498], ["Ga", 0.3333, 0.6667, 0.498], ["Ga", 0.3333, 0.1667, 0.498], ["Ga", 0.5, 0.5, 0.498], ["Ga", 0.6667, 0.8333, 0.498], ["Ga", 0.5, 0.0, 0.498], ["Ga", 0.6667, 0.3333, 0.498], ["Ga", 0.8333, 0.6667, 0.498], ["Ga", 0.8333, 0.1667, 0.498], ["N", 0.1667, 0.6667, 0.4841], ["N", 0.3333, 1.0, 0.4841], ["N", 0.1667, 0.1667, 0.4841], ["N", 0.3333, 0.5, 0.4841], ["N", 0.5, 0.8333, 0.4841], ["N", 0.5, 0.3333, 0.4841], ["N", 0.6667, 0.6667, 0.4841], ["N", 0.8333, 1.0, 0.4841], ["N", 0.6667, 0.1667, 0.4841], ["N", 0.8333, 0.5, 0.4841], ["N", 0.0, 0.8333, 0.4841], ["N", 1.0, 0.3333, 0.4841], ["Ga", 0.1667, 0.6667, 0.4415], ["Ga", 0.3333, 1.0, 0.4415], ["Ga", 0.1667, 0.1667, 0.4415], ["Ga", 0.3333, 0.5, 0.4415], ["Ga", 0.5, 0.8333, 0.4415], ["Ga", 0.5, 0.3333, 0.4415], ["Ga", 0.6667, 0.6667, 0.4415], ["Ga", 0.8333, 1.0, 0.4415], ["Ga", 0.6667, 0.1667, 0.4415], ["Ga", 0.8333, 0.5, 0.4415], ["Ga", 0.0, 0.8333, 0.4415], ["Ga", 1.0, 0.3333, 0.4415], ["N", 0.0, 0.5, 0.4275], ["N", 0.1667, 0.8333, 0.4275], ["N", 0.0, 0.0, 0.4275], ["N", 0.1667, 0.3333, 0.4275], ["N", 0.3333, 0.6667, 0.4275], ["N", 0.3333, 0.1667, 0.4275], ["N", 0.5, 0.5, 0.4275], ["N", 0.6667, 0.8333, 0.4275], ["N", 0.5, 0.0, 0.4275], ["N", 0.6667, 0.3333, 0.4275], ["N", 0.8333, 0.6667, 0.4275], ["N", 0.8333, 0.1667, 0.4275], ["Ga", 0.0, 0.5, 0.3849], ["Ga", 0.1667, 0.8333, 0.3849], ["Ga", 0.0, 0.0, 0.3849], ["Ga", 0.1667, 0.3333, 0.3849], ["Ga", 0.3333, 0.6667, 0.3849], ["Ga", 0.3333, 0.1667, 0.3849], ["Ga", 0.5, 0.5, 0.3849], ["Ga", 0.6667, 0.8333, 0.3849], ["Ga", 0.5, 0.0, 0.3849], ["Ga", 0.6667, 0.3333, 0.3849], ["Ga", 0.8333, 0.6667, 0.3849], ["Ga", 0.8333, 0.1667, 0.3849], ["N", 0.1667, 0.6667, 0.371], ["N", 0.3333, 1.0, 0.371], ["N", 0.1667, 0.1667, 0.371], ["N", 0.3333, 0.5, 0.371], ["N", 0.5, 0.8333, 0.371], ["N", 0.5, 0.3333, 0.371], ["N", 0.6667, 0.6667, 0.371], ["N", 0.8333, 1.0, 0.371], ["N", 0.6667, 0.1667, 0.371], ["N", 0.8333, 0.5, 0.371], ["N", 0.0, 0.8333, 0.371], ["N", 1.0, 0.3333, 0.371], ["H", 0.3333, 1.0, 0.3487], ["H", 0.1667, 0.1667, 0.3487], ["H", 0.3333, 0.5, 0.3487], ["H", 0.5, 0.8333, 0.3487], ["H", 0.6667, 0.6667, 0.3487], ["H", 0.6667, 0.1667, 0.3487], ["H", 0.8333, 0.5, 0.3487], ["H", 0.0, 0.8333, 0.3487], ["H", 1.0, 0.3333, 0.3487], ["Ga", 0.9963, 0.494, 0.9982], ["Ga", 0.1661, 0.8303, 0.0025], ["Ga", 0.9998, 0.9954, 0.9996], ["Ga", 0.168, 0.3351, 0.0001], ["Ga", 0.3334, 0.666, 0.0011], ["Ga", 0.3344, 0.1676, 0.002], ["Ga", 0.4986, 0.4988, 0.0014], ["Ga", 0.6698, 0.8345, 0.9999], ["Ga", 0.5003, 0.9997, 0.9994], ["Ga", 0.6679, 0.3358, 0.002], ["Ga", 0.8337, 0.661, 0.9992], ["Ga", 0.8387, 0.1652, 0.9979], ["N", 0.1628, 0.6602, 0.0138], ["N", 0.3344, 0.9989, 0.0146], ["N", 0.165, 0.1655, 0.0131], ["N", 0.3323, 0.499, 0.0155], ["N", 0.5022, 0.835, 0.0134], ["N", 0.5013, 0.3345, 0.0156], ["N", 0.6689, 0.6667, 0.0131], ["N", 0.8364, 0.0009, 0.0141], ["N", 0.6711, 0.1665, 0.0126], ["N", 0.8354, 0.4984, 0.0146], ["N", 0.997, 0.8297, 0.0147], ["N", 0.9996, 0.3312, 0.0136], ["Ga", 0.1655, 0.6647, 0.0564], ["Ga", 0.3339, 0.9999, 0.0569], ["Ga", 0.1659, 0.1665, 0.0562], ["Ga", 0.3329, 0.4996, 0.057], ["Ga", 0.5006, 0.8338, 0.0562], ["Ga", 0.5005, 0.3339, 0.0573], ["Ga", 0.6676, 0.667, 0.0561], ["Ga", 0.8342, 0.0008, 0.0562], ["Ga", 0.668, 0.1664, 0.0558], ["Ga", 0.8344, 0.5004, 0.0567], ["Ga", 0.9989, 0.8328, 0.0567], ["Ga", 0.9996, 0.333, 0.056], ["N", 0.0, 0.5, 0.0705], ["N", 0.1667, 0.8333, 0.0705], ["N", 0.0, 0.0, 0.0705], ["N", 0.1667, 0.3333, 0.0705], ["N", 0.3333, 0.6667, 0.0705], ["N", 0.3333, 0.1667, 0.0705], ["N", 0.5, 0.5, 0.0705], ["N", 0.6667, 0.8333, 0.0705], ["N", 0.5, 0.0, 0.0705], ["N", 0.6667, 0.3333, 0.0705], ["N", 0.8333, 0.6667, 0.0705], ["N", 0.8333, 0.1667, 0.0705], ["Ga", 0.0, 0.5, 0.1132], ["Ga", 0.1667, 0.8333, 0.1132], ["Ga", 0.0, 0.0, 0.1132], ["Ga", 0.1667, 0.3333, 0.1132], ["Ga", 0.3333, 0.6667, 0.1132], ["Ga", 0.3333, 0.1667, 0.1132], ["Ga", 0.5, 0.5, 0.1132], ["Ga", 0.6667, 0.8333, 0.1132], ["Ga", 0.5, 0.0, 0.1132], ["Ga", 0.6667, 0.3333, 0.1132], ["Ga", 0.8333, 0.6667, 0.1132], ["Ga", 0.8333, 0.1667, 0.1132], ["N", 0.1667, 0.6667, 0.1271], ["N", 0.3333, 1.0, 0.1271], ["N", 0.1667, 0.1667, 0.1271], ["N", 0.3333, 0.5, 0.1271], ["N", 0.5, 0.8333, 0.1271], ["N", 0.5, 0.3333, 0.1271], ["N", 0.6667, 0.6667, 0.1271], ["N", 0.8333, 1.0, 0.1271], ["N", 0.6667, 0.1667, 0.1271], ["N", 0.8333, 0.5, 0.1271], ["N", 0.0, 0.8333, 0.1271], ["N", 1.0, 0.3333, 0.1271], ["Ga", 0.1667, 0.6667, 0.1697], ["Ga", 0.3333, 1.0, 0.1697], ["Ga", 0.1667, 0.1667, 0.1697], ["Ga", 0.3333, 0.5, 0.1697], ["Ga", 0.5, 0.8333, 0.1697], ["Ga", 0.5, 0.3333, 0.1697], ["Ga", 0.6667, 0.6667, 0.1697], ["Ga", 0.8333, 1.0, 0.1697], ["Ga", 0.6667, 0.1667, 0.1697], ["Ga", 0.8333, 0.5, 0.1697], ["Ga", 0.0, 0.8333, 0.1697], ["Ga", 1.0, 0.3333, 0.1697], ["N", 0.0, 0.5, 0.1837], ["N", 0.1667, 0.8333, 0.1837], ["N", 0.0, 0.0, 0.1837], ["N", 0.1667, 0.3333, 0.1837], ["N", 0.3333, 0.6667, 0.1837], ["N", 0.3333, 0.1667, 0.1837], ["N", 0.5, 0.5, 0.1837], ["N", 0.6667, 0.8333, 0.1837], ["N", 0.5, 0.0, 0.1837], ["N", 0.6667, 0.3333, 0.1837], ["N", 0.8333, 0.6667, 0.1837], ["N", 0.8333, 0.1667, 0.1837], ["Ga", 0.0, 0.5, 0.2263], ["Ga", 0.1667, 0.8333, 0.2263], ["Ga", 0.0, 0.0, 0.2263], ["Ga", 0.1667, 0.3333, 0.2263], ["Ga", 0.3333, 0.6667, 0.2263], ["Ga", 0.3333, 0.1667, 0.2263], ["Ga", 0.5, 0.5, 0.2263], ["Ga", 0.6667, 0.8333, 0.2263], ["Ga", 0.5, 0.0, 0.2263], ["Ga", 0.6667, 0.3333, 0.2263], ["Ga", 0.8333, 0.6667, 0.2263], ["Ga", 0.8333, 0.1667, 0.2263], ["N", 0.1667, 0.6667, 0.2402], ["N", 0.3333, 1.0, 0.2402], ["N", 0.1667, 0.1667, 0.2402], ["N", 0.3333, 0.5, 0.2402], ["N", 0.5, 0.8333, 0.2402], ["N", 0.5, 0.3333, 0.2402], ["N", 0.6667, 0.6667, 0.2402], ["N", 0.8333, 1.0, 0.2402], ["N", 0.6667, 0.1667, 0.2402], ["N", 0.8333, 0.5, 0.2402], ["N", 0.0, 0.8333, 0.2402], ["N", 1.0, 0.3333, 0.2402], ["H", 0.3333, 1.0, 0.2625], ["H", 0.1667, 0.1667, 0.2625], ["H", 0.3333, 0.5, 0.2625], ["H", 0.5, 0.8333, 0.2625], ["H", 0.6667, 0.6667, 0.2625], ["H", 0.6667, 0.1667, 0.2625], ["H", 0.8333, 0.5, 0.2625], ["H", 0.0, 0.8333, 0.2625], ["H", 1.0, 0.3333, 0.2625], ["Ta", 0.1778, 0.5377, 0.7446], ["O", 0.2858, 0.1434, 0.7054], ["O", 0.1843, 0.1866, 0.76], ["O", 0.2984, 0.1287, 0.6526], ["O", 0.4076, 0.6838, 0.8544], ["Ta", 0.8248, 0.851, 0.6748], ["O", 0.3974, 0.4301, 0.9074], ["O", 0.1466, 0.8235, 0.9634], ["O", 0.4532, 0.6764, 0.9092], ["Ta", 0.0439, 0.3438, 0.6705], ["O", 0.6916, 0.4959, 0.9017], ["O", 0.9467, 0.2667, 0.8607], ["O", 0.5132, 0.5271, 0.6503], ["O", 0.4053, 0.1585, 0.9048], ["O", 0.1163, 0.5469, 0.846], ["O", 0.4018, 0.9052, 0.8889], ["O", 0.1001, 0.4761, 0.7021], ["O", 0.9255, 0.1493, 0.7686], ["O", 0.9884, 0.4136, 0.7554], ["O", 0.1708, 0.1036, 0.8688], ["O", 0.6533, 0.568, 0.7535], ["Zr", 0.2036, 0.7023, 0.6788], ["O", 0.6606, 0.3881, 0.6518], ["O", 0.3368, 0.663, 0.9616], ["Ta", 0.4392, 0.5302, 0.873], ["O", 0.8779, 0.1608, 0.9571], ["O", 0.9956, 0.1733, 0.908], ["O", 0.2489, 0.3885, 0.8576], ["O", 0.6563, 0.2697, 0.9131], ["O", 0.491, 0.4138, 0.7043], ["Ta", 0.8276, 0.2691, 0.7738], ["Ta", 0.4989, 0.179, 0.9412], ["Ta", 0.6483, 0.5251, 0.6742], ["O", 0.4452, 0.3114, 0.7557], ["Ta", 0.5171, 0.8357, 0.8835], ["O", 0.1691, 0.3678, 0.96], ["Zr", 0.2733, 0.9893, 0.8732], ["O", 0.7057, 0.7024, 0.6981], ["O", 0.9362, 0.8496, 0.8527], ["Ta", 0.8084, 0.4699, 0.9295], ["O", 0.8665, 0.8475, 0.9132], ["Ta", 0.7889, 0.0112, 0.739], ["O", 0.0557, 0.4986, 0.6496], ["Ta", 0.0952, 0.2168, 0.8621], ["O", 0.9134, 0.4044, 0.9052], ["O", 0.0532, 0.1618, 0.8216], ["Ta", 0.2218, 0.6808, 0.8175], ["O", 0.8881, 0.3586, 0.8111], ["Ta", 0.32, 0.3071, 0.7292], ["O", 0.8507, 0.6377, 0.9594], ["Ta", 0.9956, 0.7692, 0.8242], ["O", 0.5102, 0.4175, 0.8569], ["Ta", 0.6261, 0.3827, 0.7338], ["O", 0.6933, 0.0813, 0.7949], ["O", 0.5546, 0.2097, 0.7109], ["O", 0.2266, 0.7033, 0.7277], ["O", 0.5187, 0.0757, 0.6502], ["Ta", 0.3471, 0.5277, 0.9389], ["Ta", 0.0147, 0.3374, 0.9296], ["O", 0.1779, 0.4681, 0.9124], ["Ta", 0.0467, 0.0769, 0.7853], ["O", 0.8158, 0.6846, 0.652], ["O", 0.8922, 0.9162, 0.7611], ["Ta", 0.5877, 0.9099, 0.8122], ["Ta", 0.9167, 0.4117, 0.8502], ["O", 0.9906, 0.0091, 0.647], ["O", 0.4009, 0.8526, 0.8086], ["O", 0.702, 0.8615, 0.6493], ["O", 0.6395, 0.8424, 0.7508], ["O", 0.7369, 0.1456, 0.7384], ["O", 0.6579, 0.3492, 0.9614], ["O", 0.6241, 0.7621, 0.8037], ["O", 0.9446, 0.655, 0.9115], ["O", 0.8214, 0.9941, 0.7006], ["O", 0.0875, 0.9463, 0.8009], ["O", 0.3364, 0.6936, 0.6535], ["O", 0.6865, 0.9548, 0.9067], ["O", 0.6327, 0.9518, 0.8505], ["O", 0.169, 0.3074, 0.6488], ["O", 0.2979, 0.4649, 0.7361], ["O", 0.075, 0.6784, 0.7983], ["O", 0.9521, 0.4438, 0.9584], ["Ta", 0.8296, 0.9845, 0.9326], ["O", 0.5044, 0.0328, 0.9593], ["O", 0.7046, 0.8739, 0.9608], ["Ta", 0.7229, 0.7342, 0.7722], ["O", 0.8746, 0.2137, 0.654], ["O", 0.7208, 0.3259, 0.8575], ["O", 0.4707, 0.5033, 0.9625], ["O", 0.11, 0.2343, 0.7001], ["Ta", 0.0194, 0.8225, 0.9372], ["Ta", 0.1329, 0.1035, 0.6767], ["O", 0.758, 0.4914, 0.7065], ["O", 0.8358, 0.7069, 0.7983], ["O", 0.1858, 0.8278, 0.8431], ["Ta", 0.557, 0.292, 0.8758], ["O", 0.1513, 0.9164, 0.9092], ["O", 0.6335, 0.6855, 0.8722], ["O", 0.0206, 0.9349, 0.695], ["O", 0.243, 0.5846, 0.7852], ["O", 0.3636, 0.1912, 0.9628], ["O", 0.1311, 0.7861, 0.6514], ["Ta", 0.4253, 0.0951, 0.6818], ["O", 0.713, 0.345, 0.7654], ["Zr", 0.8145, 0.6942, 0.8809], ["O", 0.8999, 0.5993, 0.8502], ["O", 0.4478, 0.1389, 0.8522], ["O", 0.3351, 0.9165, 0.693], ["O", 0.9867, 0.9645, 0.9591]]}, "structure_after_r2scan": {"lattice_angstrom": [[9.567, 5.524, 0.0], [-9.567, 5.524, 0.0], [0.0, 0.0, 45.906]], "sites_fractional": [["Ga", 0.0071, 0.5025, 0.6109], ["Ga", 0.1633, 0.8277, 0.6126], ["Ga", 0.9975, 0.0007, 0.6072], ["Ga", 0.1705, 0.3336, 0.6082], ["Ga", 0.3353, 0.6708, 0.6133], ["Ga", 0.3298, 0.16, 0.6111], ["Ga", 0.5005, 0.5011, 0.6112], ["Ga", 0.6684, 0.8356, 0.6104], ["Ga", 0.503, 0.0065, 0.6118], ["Ga", 0.6676, 0.3368, 0.613], ["Ga", 0.8341, 0.669, 0.6117], ["Ga", 0.8363, 0.1706, 0.612], ["N", 0.1704, 0.6675, 0.5967], ["N", 0.331, 0.9951, 0.5976], ["N", 0.1688, 0.1658, 0.596], ["N", 0.3361, 0.5048, 0.5977], ["N", 0.5017, 0.8379, 0.5985], ["N", 0.497, 0.3301, 0.5981], ["N", 0.6675, 0.6676, 0.5968], ["N", 0.832, 0.0046, 0.5962], ["N", 0.6713, 0.173, 0.598], ["N", 0.8377, 0.5028, 0.5986], ["N", 0.0, 0.833, 0.5971], ["N", 0.0024, 0.3339, 0.5964], ["Ga", 0.1676, 0.667, 0.5549], ["Ga", 0.3326, 0.9987, 0.5551], ["Ga", 0.1677, 0.1668, 0.5538], ["Ga", 0.3344, 0.502, 0.5549], ["Ga", 0.4997, 0.8339, 0.5554], ["Ga", 0.4997, 0.3327, 0.5553], ["Ga", 0.6671, 0.6669, 0.5547], ["Ga", 0.8324, 0.0011, 0.5541], ["Ga", 0.6676, 0.1679, 0.5553], ["Ga", 0.834, 0.5004, 0.5554], ["Ga", 0.0003, 0.8321, 0.5546], ["Ga", 0.9996, 0.3333, 0.5544], ["N", 0.0, 0.5, 0.5407], ["N", 0.1667, 0.8333, 0.5407], ["N", 0.0, 0.0, 0.5407], ["N", 0.1667, 0.3333, 0.5407], ["N", 0.3333, 0.6667, 0.5407], ["N", 0.3333, 0.1667, 0.5407], ["N", 0.5, 0.5, 0.5407], ["N", 0.6667, 0.8333, 0.5407], ["N", 0.5, 0.0, 0.5407], ["N", 0.6667, 0.3333, 0.5407], ["N", 0.8333, 0.6667, 0.5407], ["N", 0.8333, 0.1667, 0.5407], ["Ga", 0.0, 0.5, 0.498], ["Ga", 0.1667, 0.8333, 0.498], ["Ga", 0.0, 0.0, 0.498], ["Ga", 0.1667, 0.3333, 0.498], ["Ga", 0.3333, 0.6667, 0.498], ["Ga", 0.3333, 0.1667, 0.498], ["Ga", 0.5, 0.5, 0.498], ["Ga", 0.6667, 0.8333, 0.498], ["Ga", 0.5, 0.0, 0.498], ["Ga", 0.6667, 0.3333, 0.498], ["Ga", 0.8333, 0.6667, 0.498], ["Ga", 0.8333, 0.1667, 0.498], ["N", 0.1667, 0.6667, 0.4841], ["N", 0.3333, 1.0, 0.4841], ["N", 0.1667, 0.1667, 0.4841], ["N", 0.3333, 0.5, 0.4841], ["N", 0.5, 0.8333, 0.4841], ["N", 0.5, 0.3333, 0.4841], ["N", 0.6667, 0.6667, 0.4841], ["N", 0.8333, 1.0, 0.4841], ["N", 0.6667, 0.1667, 0.4841], ["N", 0.8333, 0.5, 0.4841], ["N", 0.0, 0.8333, 0.4841], ["N", 1.0, 0.3333, 0.4841], ["Ga", 0.1667, 0.6667, 0.4415], ["Ga", 0.3333, 1.0, 0.4415], ["Ga", 0.1667, 0.1667, 0.4415], ["Ga", 0.3333, 0.5, 0.4415], ["Ga", 0.5, 0.8333, 0.4415], ["Ga", 0.5, 0.3333, 0.4415], ["Ga", 0.6667, 0.6667, 0.4415], ["Ga", 0.8333, 1.0, 0.4415], ["Ga", 0.6667, 0.1667, 0.4415], ["Ga", 0.8333, 0.5, 0.4415], ["Ga", 0.0, 0.8333, 0.4415], ["Ga", 1.0, 0.3333, 0.4415], ["N", 0.0, 0.5, 0.4275], ["N", 0.1667, 0.8333, 0.4275], ["N", 0.0, 0.0, 0.4275], ["N", 0.1667, 0.3333, 0.4275], ["N", 0.3333, 0.6667, 0.4275], ["N", 0.3333, 0.1667, 0.4275], ["N", 0.5, 0.5, 0.4275], ["N", 0.6667, 0.8333, 0.4275], ["N", 0.5, 0.0, 0.4275], ["N", 0.6667, 0.3333, 0.4275], ["N", 0.8333, 0.6667, 0.4275], ["N", 0.8333, 0.1667, 0.4275], ["Ga", 0.0, 0.5, 0.3849], ["Ga", 0.1667, 0.8333, 0.3849], ["Ga", 0.0, 0.0, 0.3849], ["Ga", 0.1667, 0.3333, 0.3849], ["Ga", 0.3333, 0.6667, 0.3849], ["Ga", 0.3333, 0.1667, 0.3849], ["Ga", 0.5, 0.5, 0.3849], ["Ga", 0.6667, 0.8333, 0.3849], ["Ga", 0.5, 0.0, 0.3849], ["Ga", 0.6667, 0.3333, 0.3849], ["Ga", 0.8333, 0.6667, 0.3849], ["Ga", 0.8333, 0.1667, 0.3849], ["N", 0.1667, 0.6667, 0.371], ["N", 0.3333, 1.0, 0.371], ["N", 0.1667, 0.1667, 0.371], ["N", 0.3333, 0.5, 0.371], ["N", 0.5, 0.8333, 0.371], ["N", 0.5, 0.3333, 0.371], ["N", 0.6667, 0.6667, 0.371], ["N", 0.8333, 1.0, 0.371], ["N", 0.6667, 0.1667, 0.371], ["N", 0.8333, 0.5, 0.371], ["N", 0.0, 0.8333, 0.371], ["N", 1.0, 0.3333, 0.371], ["H", 0.3333, 1.0, 0.3487], ["H", 0.1667, 0.1667, 0.3487], ["H", 0.3333, 0.5, 0.3487], ["H", 0.5, 0.8333, 0.3487], ["H", 0.6667, 0.6667, 0.3487], ["H", 0.6667, 0.1667, 0.3487], ["H", 0.8333, 0.5, 0.3487], ["H", 0.0, 0.8333, 0.3487], ["H", 1.0, 0.3333, 0.3487], ["Ga", 0.9942, 0.493, 0.9984], ["Ga", 0.1642, 0.8303, 0.0017], ["Ga", 0.9965, 0.9949, 0.9997], ["Ga", 0.1656, 0.335, 0.9999], ["Ga", 0.3316, 0.6652, 0.9995], ["Ga", 0.3328, 0.1672, 0.0017], ["Ga", 0.4956, 0.4981, 0.9992], ["Ga", 0.6669, 0.8337, 0.0003], ["Ga", 0.4993, 0.0004, 0.9995], ["Ga", 0.6667, 0.337, 0.0028], ["Ga", 0.8326, 0.6617, 0.9989], ["Ga", 0.834, 0.1637, 0.9993], ["N", 0.162, 0.6604, 0.013], ["N", 0.3323, 0.9983, 0.0143], ["N", 0.1632, 0.1652, 0.0128], ["N", 0.3312, 0.4994, 0.0146], ["N", 0.4985, 0.8335, 0.0132], ["N", 0.499, 0.3356, 0.0152], ["N", 0.666, 0.6645, 0.0125], ["N", 0.834, 0.9993, 0.0146], ["N", 0.668, 0.1671, 0.0134], ["N", 0.8353, 0.4998, 0.0147], ["N", 0.9959, 0.8299, 0.0144], ["N", 0.9981, 0.3313, 0.0138], ["Ga", 0.1657, 0.6649, 0.056], ["Ga", 0.3336, 0.9998, 0.0567], ["Ga", 0.1656, 0.1666, 0.0561], ["Ga", 0.3332, 0.4999, 0.0565], ["Ga", 0.4997, 0.8334, 0.0561], ["Ga", 0.4999, 0.3345, 0.0571], ["Ga", 0.6668, 0.6661, 0.0557], ["Ga", 0.8338, 0.0003, 0.0566], ["Ga", 0.6673, 0.1664, 0.0563], ["Ga", 0.8346, 0.5009, 0.0568], ["Ga", 0.9988, 0.8328, 0.0565], ["Ga", 0.9997, 0.3333, 0.0562], ["N", 0.0, 0.5, 0.0705], ["N", 0.1667, 0.8333, 0.0705], ["N", 0.0, 0.0, 0.0705], ["N", 0.1667, 0.3333, 0.0705], ["N", 0.3333, 0.6667, 0.0705], ["N", 0.3333, 0.1667, 0.0705], ["N", 0.5, 0.5, 0.0705], ["N", 0.6667, 0.8333, 0.0705], ["N", 0.5, 0.0, 0.0705], ["N", 0.6667, 0.3333, 0.0705], ["N", 0.8333, 0.6667, 0.0705], ["N", 0.8333, 0.1667, 0.0705], ["Ga", 0.0, 0.5, 0.1132], ["Ga", 0.1667, 0.8333, 0.1132], ["Ga", 0.0, 0.0, 0.1132], ["Ga", 0.1667, 0.3333, 0.1132], ["Ga", 0.3333, 0.6667, 0.1132], ["Ga", 0.3333, 0.1667, 0.1132], ["Ga", 0.5, 0.5, 0.1132], ["Ga", 0.6667, 0.8333, 0.1132], ["Ga", 0.5, 0.0, 0.1132], ["Ga", 0.6667, 0.3333, 0.1132], ["Ga", 0.8333, 0.6667, 0.1132], ["Ga", 0.8333, 0.1667, 0.1132], ["N", 0.1667, 0.6667, 0.1271], ["N", 0.3333, 1.0, 0.1271], ["N", 0.1667, 0.1667, 0.1271], ["N", 0.3333, 0.5, 0.1271], ["N", 0.5, 0.8333, 0.1271], ["N", 0.5, 0.3333, 0.1271], ["N", 0.6667, 0.6667, 0.1271], ["N", 0.8333, 1.0, 0.1271], ["N", 0.6667, 0.1667, 0.1271], ["N", 0.8333, 0.5, 0.1271], ["N", 0.0, 0.8333, 0.1271], ["N", 1.0, 0.3333, 0.1271], ["Ga", 0.1667, 0.6667, 0.1697], ["Ga", 0.3333, 1.0, 0.1697], ["Ga", 0.1667, 0.1667, 0.1697], ["Ga", 0.3333, 0.5, 0.1697], ["Ga", 0.5, 0.8333, 0.1697], ["Ga", 0.5, 0.3333, 0.1697], ["Ga", 0.6667, 0.6667, 0.1697], ["Ga", 0.8333, 1.0, 0.1697], ["Ga", 0.6667, 0.1667, 0.1697], ["Ga", 0.8333, 0.5, 0.1697], ["Ga", 0.0, 0.8333, 0.1697], ["Ga", 1.0, 0.3333, 0.1697], ["N", 0.0, 0.5, 0.1837], ["N", 0.1667, 0.8333, 0.1837], ["N", 0.0, 0.0, 0.1837], ["N", 0.1667, 0.3333, 0.1837], ["N", 0.3333, 0.6667, 0.1837], ["N", 0.3333, 0.1667, 0.1837], ["N", 0.5, 0.5, 0.1837], ["N", 0.6667, 0.8333, 0.1837], ["N", 0.5, 0.0, 0.1837], ["N", 0.6667, 0.3333, 0.1837], ["N", 0.8333, 0.6667, 0.1837], ["N", 0.8333, 0.1667, 0.1837], ["Ga", 0.0, 0.5, 0.2263], ["Ga", 0.1667, 0.8333, 0.2263], ["Ga", 0.0, 0.0, 0.2263], ["Ga", 0.1667, 0.3333, 0.2263], ["Ga", 0.3333, 0.6667, 0.2263], ["Ga", 0.3333, 0.1667, 0.2263], ["Ga", 0.5, 0.5, 0.2263], ["Ga", 0.6667, 0.8333, 0.2263], ["Ga", 0.5, 0.0, 0.2263], ["Ga", 0.6667, 0.3333, 0.2263], ["Ga", 0.8333, 0.6667, 0.2263], ["Ga", 0.8333, 0.1667, 0.2263], ["N", 0.1667, 0.6667, 0.2402], ["N", 0.3333, 1.0, 0.2402], ["N", 0.1667, 0.1667, 0.2402], ["N", 0.3333, 0.5, 0.2402], ["N", 0.5, 0.8333, 0.2402], ["N", 0.5, 0.3333, 0.2402], ["N", 0.6667, 0.6667, 0.2402], ["N", 0.8333, 1.0, 0.2402], ["N", 0.6667, 0.1667, 0.2402], ["N", 0.8333, 0.5, 0.2402], ["N", 0.0, 0.8333, 0.2402], ["N", 1.0, 0.3333, 0.2402], ["H", 0.3333, 1.0, 0.2625], ["H", 0.1667, 0.1667, 0.2625], ["H", 0.3333, 0.5, 0.2625], ["H", 0.5, 0.8333, 0.2625], ["H", 0.6667, 0.6667, 0.2625], ["H", 0.6667, 0.1667, 0.2625], ["H", 0.8333, 0.5, 0.2625], ["H", 0.0, 0.8333, 0.2625], ["H", 1.0, 0.3333, 0.2625], ["Ta", 0.1771, 0.5209, 0.7433], ["O", 0.2883, 0.1462, 0.703], ["O", 0.1844, 0.1482, 0.7533], ["O", 0.2927, 0.1175, 0.6516], ["O", 0.4033, 0.6847, 0.8492], ["Ta", 0.817, 0.8422, 0.6763], ["O", 0.4, 0.4325, 0.9025], ["O", 0.1441, 0.8256, 0.9624], ["O", 0.4289, 0.6712, 0.9044], ["Ta", 0.0341, 0.332, 0.6703], ["O", 0.6916, 0.5029, 0.9042], ["O", 0.9814, 0.2694, 0.862], ["O", 0.5146, 0.5127, 0.6509], ["O", 0.4224, 0.1745, 0.9055], ["O", 0.1213, 0.537, 0.8465], ["O", 0.4178, 0.9265, 0.8845], ["O", 0.0968, 0.4649, 0.7024], ["O", 0.9322, 0.1407, 0.7652], ["O", 0.9922, 0.4083, 0.7575], ["O", 0.1665, 0.1172, 0.8673], ["O", 0.6568, 0.5535, 0.7536], ["Zr", 0.2026, 0.6952, 0.6786], ["O", 0.6678, 0.3804, 0.6518], ["O", 0.3287, 0.6553, 0.9596], ["Ta", 0.451, 0.5432, 0.8697], ["O", 0.8632, 0.157, 0.9595], ["O", 0.9672, 0.1558, 0.9137], ["O", 0.2933, 0.4082, 0.8452], ["O", 0.6712, 0.2829, 0.9144], ["O", 0.5008, 0.4069, 0.7053], ["Ta", 0.8357, 0.2631, 0.7774], ["Ta", 0.5099, 0.1879, 0.9425], ["Ta", 0.6528, 0.5149, 0.6746], ["O", 0.4548, 0.2995, 0.7577], ["Ta", 0.5257, 0.8459, 0.881], ["O", 0.1641, 0.364, 0.9596], ["Zr", 0.2846, 0.0147, 0.8743], ["O", 0.7021, 0.6874, 0.6984], ["O", 0.9199, 0.8295, 0.8504], ["Ta", 0.8176, 0.4789, 0.9302], ["O", 0.8581, 0.8433, 0.913], ["Ta", 0.7705, 0.9999, 0.7424], ["O", 0.0507, 0.494, 0.6501], ["Ta", 0.1281, 0.2412, 0.8498], ["O", 0.9236, 0.4118, 0.903], ["O", 0.0776, 0.1747, 0.8119], ["Ta", 0.2473, 0.6536, 0.8169], ["O", 0.891, 0.3423, 0.8148], ["Ta", 0.3368, 0.2994, 0.7306], ["O", 0.8525, 0.6399, 0.959], ["Ta", 0.0149, 0.7623, 0.8264], ["O", 0.5683, 0.4685, 0.8569], ["Ta", 0.6377, 0.3725, 0.735], ["O", 0.7087, 0.0686, 0.7943], ["O", 0.5522, 0.2003, 0.7113], ["O", 0.2362, 0.6916, 0.7282], ["O", 0.5149, 0.0672, 0.6498], ["Ta", 0.3408, 0.525, 0.9358], ["Ta", 0.0086, 0.3269, 0.9307], ["O", 0.1712, 0.4431, 0.9103], ["Ta", 0.0472, 0.0537, 0.7796], ["O", 0.815, 0.6785, 0.6524], ["O", 0.8808, 0.8942, 0.7605], ["Ta", 0.5925, 0.8849, 0.8072], ["Ta", 0.9264, 0.4107, 0.8552], ["O", 0.9839, 0.0009, 0.6472], ["O", 0.4074, 0.8346, 0.8035], ["O", 0.6968, 0.8517, 0.6497], ["O", 0.6271, 0.8387, 0.7613], ["O", 0.7342, 0.1428, 0.7396], ["O", 0.6616, 0.3576, 0.9624], ["O", 0.6308, 0.73, 0.8082], ["O", 0.9468, 0.6621, 0.9104], ["O", 0.7933, 0.9643, 0.7041], ["O", 0.0831, 0.932, 0.7999], ["O", 0.335, 0.6877, 0.6533], ["O", 0.6779, 0.9541, 0.907], ["O", 0.6308, 0.9378, 0.8462], ["O", 0.166, 0.3081, 0.6486], ["O", 0.2934, 0.4424, 0.7357], ["O", 0.11, 0.6852, 0.8018], ["O", 0.9499, 0.4437, 0.9578], ["Ta", 0.8215, 0.9812, 0.9335], ["O", 0.5114, 0.0377, 0.9595], ["O", 0.6931, 0.867, 0.9613], ["Ta", 0.7302, 0.7117, 0.7758], ["O", 0.8673, 0.2062, 0.6524], ["O", 0.7251, 0.3173, 0.859], ["O", 0.463, 0.4991, 0.96], ["O", 0.0747, 0.2085, 0.6977], ["Ta", 0.0203, 0.8296, 0.9361], ["Ta", 0.1249, 0.0932, 0.677], ["O", 0.7647, 0.4787, 0.7068], ["O", 0.8527, 0.6843, 0.7971], ["O", 0.1862, 0.8505, 0.8474], ["Ta", 0.5732, 0.3141, 0.8769], ["O", 0.1535, 0.9361, 0.9094], ["O", 0.6336, 0.7155, 0.874], ["O", 0.0127, 0.9256, 0.6955], ["O", 0.2474, 0.5504, 0.7853], ["O", 0.3663, 0.1905, 0.9626], ["O", 0.1332, 0.7824, 0.6513], ["Ta", 0.4232, 0.0883, 0.6814], ["O", 0.7228, 0.3402, 0.7678], ["Zr", 0.8025, 0.6937, 0.8804], ["O", 0.9125, 0.5888, 0.851], ["O", 0.4417, 0.179, 0.852], ["O", 0.3311, 0.9107, 0.6932], ["O", 0.9788, 0.9625, 0.9591]]}, "definitions": "The barrier for holes is the channel's valence edge less the insulator's, and that for electrons is the insulator's conduction edge less the channel's. By our own rule, the glass's valence edge passes over one filled level for every 20 anions, which in oxides usually puts it 0.2 to 0.7 eV under the highest, and with nitrogen can put it further. Its conduction edge passes over up to as many empty levels that are spread over fewer than ten atoms.", "run_times": ["r²SCAN and HSE06 on the channel's crystal (4 atoms): 11 s on 16 vCPUs (Intel Xeon).", "melt, quench and vibrations of the glass with PET-MAD, 6 runs (100 atoms): 765 to 1,054 s each on 4 vCPUs (Intel Xeon).", "r²SCAN relaxation of the glass in the DFT code, 6 runs (100 atoms): 142 to 385 s each on 16 vCPUs (AMD EPYC, Intel Xeon).", "levels of the glass in the DFT code, once with HSE06 and twice with dielectric-dependent PBE0, 6 runs (100 atoms): 244 to 753 s each on 16 vCPUs (AMD EPYC, Intel Xeon).", "melt and quench of the insulator on the channel with PET-MAD, 10 runs (277 atoms): 1,345 to 6,900 s each on 16 vCPUs (AMD EPYC).", "r²SCAN relaxation of the stack in the DFT code, 10 runs (367 atoms): 355 to 1,098 s each on 16 vCPUs (AMD EPYC, Intel Xeon)."]}